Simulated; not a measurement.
{"material": "amorphous W₅₂Nb₄₈", "family": "amorphous metals", "design": {"base": "W", "second": "Nb", "second_percent": 48, "third": null, "third_percent": 0, "fourth": null, "fourth_percent": 0}, "nominal_atomic_percent": {"Nb": 48.0, "W": 52.0}, "method": "One cell of this glass, which learned potentials quenched from the melt and DFT then relaxed. One cell's values scatter about the glass's. So fast a quench leaves more disorder than a real glass has, and the composition may really crystallise or unmix. VASP then calculated the cells in r²SCAN at one k-point, without spin. A cell counts as relaxed if no force is over 0.15 eV/Å. For the moduli, our DFT code relaxed the atoms of this cell further, to a tolerance of 0.01 eV/Å, in r²SCAN at one k-point, at VASP's volume and with spin treated as in VASP. No atom moved by more than 0.02 Å. Our DFT code then relaxed the atoms again under each of six strains, at ±1%. A cell gives no moduli if an atom then moves by over 0.15 Å. One k-point is coarse for a metal, so a finer mesh could move the moduli either way. The moduli are Voigt's averages, an upper bound. Neighbours are counted within the mean of their solid-angle shells, and their means are over the atoms. The mean bond length averages each kind of bond's median. The formation energy is from the elements' crystals and molecules, whose runs had their own cutoff and k-meshes, with no correction.", "check_against_measurements": {"summary": "Against measurements on amorphous metals, this method's mean error, and its root-mean-square error in a change, were: density 3% high and 9% (31 cases); Young's modulus 9% low and 17% (58 cases, and 2 with no value). Over amorphous materials of all sorts, they were 1% high and 2% for 50 bond lengths, and 1% high and 13% for 53 coordination numbers. No formation energy or thermal conductivity was compared. Magnetisations were compared almost only for alloys rich in Fe, Co and Ni. The spins start parallel, so a dilute alloy can keep a moment here and really be no ferromagnet, as Co₄₅Y₅₅ did, with 0.12 T. Moduli for which DFT relaxed the atoms under strain, as here, weren't compared with measurements. In those that were, a learned potential proposed how the atoms shift, which relaxes them less fully, and so gives stiffer values. So this record's method is probably further below measured moduli, on average, than that comparison shows.", "properties": {"density": {"bar": "missed, with an error in a change of 9%, against a bar of 5.5% and 80% for predicting no change", "least_change_taken_as_resolved": "10%"}, "Young's modulus": {"bar": "unchecked", "least_change_taken_as_resolved": "22%"}}}, "atoms_in_the_cell": {"Nb": 48, "W": 52}, "density_g_per_cm3": 13.3, "youngs_modulus_gpa": 126.552, "mean_coordination": 12.84, "mean_bond_length_angstrom": 2.945, "formation_energy_ev_per_atom": 0.279, "bulk_modulus_gpa": 215.011, "shear_modulus_gpa": 45.136, "failures": [], "structure_from_the_learned_potential": {"cubic_cell_side_angstrom": 12.037, "positions_angstrom": {"Nb": [[6.936, 1.836, 8.97], [7.977, 6.024, 6.056], [7.304, 0.15, 1.238], [6.824, 0.205, 6.734], [4.415, 7.614, 11.877], [4.558, 9.758, 10.339], [9.163, 5.717, 10.438], [5.056, 5.606, 4.262], [0.286, 0.166, 11.895], [7.733, 4.396, 3.784], [11.796, 1.484, 9.415], [10.571, 3.295, 11.751], [6.584, 7.597, 10.132], [5.738, 7.162, 7.103], [7.173, 5.021, 8.843], [9.735, 10.771, 0.654], [12.013, 4.396, 9.309], [8.564, 9.34, 5.26], [11.557, 6.022, 11.903], [3.965, 8.62, 5.073], [3.275, 9.11, 7.755], [4.754, 0.928, 2.516], [2.609, 1.724, 9.703], [0.135, 0.737, 4.681], [3.926, 2.9, 0.356], [7.38, 1.328, 3.959], [6.569, 6.742, 1.667], [1.22, 4.369, 1.582], [4.687, 11.838, 8.844], [9.521, 11.678, 3.207], [1.275, 2.456, 6.987], [10.684, 7.528, 6.164], [11.883, 8.909, 0.441], [8.125, 3.023, 6.514], [9.406, 0.223, 5.729], [4.927, 3.373, 9.75], [6.127, 10.611, 4.004], [1.872, 7.961, 10.405], [6.112, 3.417, 1.954], [7.656, 10.957, 9.718], [2.703, 4.319, 8.332], [6.207, 9.736, 7.156], [3.413, 3.471, 3.069], [8.439, 7.724, 8.175], [7.752, 9.317, 2.427], [1.743, 10.811, 9.888], [2.434, 9.729, 0.602], [3.2, 10.931, 3.065]], "W": [[10.844, 10.846, 9.935], [0.649, 5.198, 6.149], [2.421, 6.144, 3.798], [9.426, 7.573, 1.002], [0.227, 11.05, 2.469], [8.438, 5.071, 0.941], [1.155, 6.731, 8.211], [11.363, 1.675, 1.892], [2.672, 5.221, 11.092], [9.642, 10.014, 7.752], [8.808, 2.346, 1.723], [9.946, 2.41, 4.167], [3.228, 0.197, 11.943], [1.248, 7.909, 5.671], [5.086, 10.411, 1.122], [1.87, 1.376, 2.126], [10.26, 4.882, 5.08], [5.782, 0.445, 11.221], [0.486, 9.391, 7.832], [9.221, 0.992, 11.018], [10.77, 2.687, 6.77], [11.905, 6.556, 3.206], [1.498, 8.809, 3.182], [4.023, 5.495, 1.521], [4.356, 8.175, 2.548], [6.599, 7.727, 4.421], [4.258, 6.341, 9.232], [11.684, 11.853, 7.32], [5.438, 4.391, 7.019], [0.628, 3.455, 4.13], [10.502, 4.463, 2.403], [7.475, 3.029, 11.357], [1.903, 7.07, 1.107], [2.214, 0.003, 7.487], [9.394, 3.2, 9.215], [10.065, 5.338, 7.742], [11.105, 7.674, 9.345], [5.387, 2.518, 4.903], [1.255, 2.856, 11.575], [3.281, 6.35, 6.567], [7.119, 9.474, 11.936], [4.383, 11.478, 5.79], [1.823, 10.568, 5.401], [9.067, 6.838, 3.497], [9.267, 0.71, 8.302], [10.57, 8.972, 3.06], [2.795, 1.362, 4.781], [9.273, 8.778, 10.667], [11.294, 10.128, 5.242], [4.245, 1.954, 7.278], [3.108, 3.933, 5.605], [5.867, 5.165, 11.512]]}}, "structure_relaxed_by_dft": {"cubic_cell_side_angstrom": 12.051, "positions_angstrom": {"Nb": [[6.927, 1.864, 9.003], [7.98, 5.982, 6.08], [7.318, 0.151, 1.216], [6.828, 0.241, 6.769], [4.427, 7.631, 11.912], [4.505, 9.743, 10.354], [9.238, 5.722, 10.448], [5.075, 5.61, 4.241], [0.279, 0.116, 11.937], [7.779, 4.372, 3.83], [11.833, 1.481, 9.469], [10.624, 3.319, 11.77], [6.54, 7.709, 10.098], [5.748, 7.229, 7.119], [7.187, 5.064, 8.861], [9.708, 10.779, 0.646], [0.004, 4.381, 9.24], [8.508, 9.334, 5.308], [11.603, 6.021, 11.916], [3.992, 8.67, 5.046], [3.227, 9.138, 7.771], [4.79, 0.984, 2.415], [2.672, 1.685, 9.693], [0.154, 0.741, 4.675], [3.919, 2.907, 0.319], [7.374, 1.25, 3.956], [6.614, 6.72, 1.653], [1.245, 4.355, 1.548], [4.675, 11.84, 8.887], [9.52, 11.695, 3.232], [1.31, 2.41, 6.96], [10.651, 7.549, 6.161], [11.856, 8.891, 0.409], [8.15, 2.989, 6.524], [9.424, 0.189, 5.757], [4.945, 3.432, 9.739], [6.102, 10.648, 4.098], [1.89, 7.947, 10.407], [6.13, 3.455, 1.938], [7.661, 10.992, 9.828], [2.706, 4.319, 8.368], [6.161, 9.815, 7.31], [3.443, 3.472, 3.051], [8.414, 7.741, 8.185], [7.732, 9.364, 2.486], [1.735, 10.803, 9.943], [2.417, 9.755, 0.622], [3.188, 10.954, 3.07]], "W": [[10.835, 10.891, 9.951], [0.674, 5.173, 6.176], [2.412, 6.176, 3.788], [9.398, 7.612, 0.977], [0.195, 11.035, 2.476], [8.501, 5.027, 0.935], [1.13, 6.745, 8.215], [11.372, 1.644, 1.889], [2.706, 5.232, 11.103], [9.649, 10.032, 7.767], [8.796, 2.374, 1.741], [9.975, 2.39, 4.176], [3.248, 0.186, 11.971], [1.24, 7.879, 5.695], [5.085, 10.446, 1.131], [1.897, 1.391, 2.114], [10.31, 4.872, 5.076], [5.772, 0.439, 11.235], [0.442, 9.394, 7.846], [9.25, 1.014, 11.009], [10.792, 2.659, 6.773], [11.933, 6.581, 3.129], [1.467, 8.797, 3.201], [4.037, 5.502, 1.512], [4.32, 8.213, 2.517], [6.591, 7.722, 4.373], [4.266, 6.365, 9.247], [11.722, 11.892, 7.345], [5.387, 4.46, 7.067], [0.687, 3.447, 4.12], [10.539, 4.441, 2.449], [7.542, 3.087, 11.337], [1.884, 7.091, 1.084], [2.234, 12.0, 7.516], [9.429, 3.195, 9.229], [10.037, 5.337, 7.729], [11.122, 7.71, 9.398], [5.45, 2.608, 4.869], [1.24, 2.807, 11.544], [3.289, 6.391, 6.564], [7.124, 9.382, 12.032], [4.365, 11.486, 5.858], [1.815, 10.544, 5.419], [9.059, 6.862, 3.491], [9.289, 0.728, 8.322], [10.569, 8.98, 3.036], [2.849, 1.329, 4.757], [9.25, 8.785, 10.687], [11.299, 10.104, 5.248], [4.309, 1.977, 7.25], [3.114, 3.943, 5.605], [5.924, 5.206, 11.493]]}}, "run_times": ["tight r²SCAN relaxation in our DFT code, 6 runs (100 atoms): 20 to 118 s each on 16 vCPUs (AMD EPYC, Intel Xeon).", "r²SCAN relaxations in our DFT code at a strain of each sign, 23 runs (100 atoms): 49 to 187 s each on 16 vCPUs (AMD EPYC, Intel Xeon)."]}